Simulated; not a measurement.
{"title": "HCl turning NH₂ into NH₃, on bare TiN(100) (after 2 HCl)", "sort": "an anion's removal by an acid", "process": "chemical etching, by neutral molecules or atoms in a vacuum, with no ions, light or solvent", "equation": "*Ti + *NH₂ + HCl(g) → *Ti–Cl + NH₃(g)", "notation": "A star marks an atom that is bound to the rest of the solid, a dot a dangling bond, and (g) one molecule or atom in the gas. A cation is written with every halogen that touches it, shared ones included, and without its other anions, so that isn't its valence.", "surface": "bare TiN(100). The surface had already been through *Ti + *N + HCl(g) → *Ti–Cl + *N–H. Then came *Ti + *NH + HCl(g) → *Ti–Cl + *NH–H. Each earlier step gave the lowest such product that a search found, whatever its barrier.", "molecules": ["HCl, hydrogen chloride"], "series": [{"series": "A molecule parts over two of the surface's atoms (the etchant: HCl; the proton's relay: none; the earlier steps: 2 × HCl on one anion; the atoms to which its halves are drawn: a cation and NH₂)", "what_changes": "the surface and its site", "here": "bare TiN(100); Ti and NH₂"}, {"series": "A molecule parts over two of the surface's atoms (the etchant: HX; the proton's relay: none; the surface: bare TiN(100); the earlier steps: 2 × HX on one N; the atoms to which its halves are drawn: Ti and NH₂)", "what_changes": "the halogen X", "here": "Cl"}], "method": {"slab": "The slab was cut from the bulk crystal, with 4 atomic layers. The lowest 2 are held at the bulk's places. For this record DFT relaxed all but the 52 held atoms of the slab's 108 (Ti₅₂N₅₂H₂Cl₂), in a periodic cell of 10.77 by 10.77 Å at 90° (1.16 nm²) that is 22.5 Å high.", "dft": "Plane-wave PAW DFT, with a cutoff of 510 eV (around which the plane waves fade out), a 3×3 mesh of k-points centred on Γ, Gaussian smearing of 0.2 eV and a dipole correction. Each gas is one molecule in a box, at the same cutoff. Structures were converged on r²SCAN+rVV10's own forces, to 0.03 eV/Å unless a doubt says otherwise, by our optimiser, in which a learned potential only chooses the next point. Each energy is then a single point with a search for lower electronic states, magnetic ones included. The values in rev-vdW-DF2 and RPBE are such single points on r²SCAN+rVV10's structures, and not those methods' own minima or saddles. RPBE has no dispersion term, so can put a state that dispersion binds, as it does a large adsorbed molecule, far too high.", "search": "Paths were searched with the potential PET-MAD (PET-MAD-S 1.6, learned from r²SCAN without spin), with D3(BJ) added. From 6 choices of reacting atoms it relaxed 112 poses with the bonds half made, tried to climb from 16 of them to saddles, and drove the bonds from 10 other starts, and found 11 paths, repeats included. The choices were of these sorts: over two bonded atoms; over two atoms that aren't bonded. One of the lowest paths was then tried in DFT. A lower path, or another reaction altogether, may exist. Any barrier between the gas and the path's start wasn't searched for in DFT. Beside those counts, a second search from 34 new starts, with another learned potential, offered DFT two further paths. The lowest product was also sought by a second search, from new starts. DFT also relaxed another form of the surface before the step, which a learned potential had proposed.", "zero_point_terms": "They are harmonic, from the vibrations of 18 atoms at and around the reacting bonds, with all the others held."}, "known_errors": ["This sort of step hasn't been checked against measurements. Where 17 saddles from the same search were set against experiments, mostly for small molecules on silicon and metals, r²SCAN+rVV10's energy from the gas was off by 0.38 eV on average (70% of their mean size), and too low in 16. In a related check of 14 measured bonds of H, O, Cl and I atoms to metals, r²SCAN+rVV10 overbound by a mean 12% (28% in the four with a halogen), where RPBE erred by 5%.", "In a random 44 steps with a whole barrier, a harder search from another seed moved that by a mean 0.04 eV (3%), and lowered no highest saddle by over 0.05 eV, but in two it found only a barrier 0.3 or 0.5 eV (5 or 48%) higher. Of eight with a partial or stray path, it lowered one by 1.05 eV (75% of those barriers' mean). Of 11 with no barrier, it gave a saddle in one. ", "Energies are electronic ones, extrapolated to no smearing, with no zero-point, thermal or entropy terms and no spin–orbit coupling. They hold for this slab and coverage, and the slab's size wasn't varied for this case.", "A surface that earlier steps prepared may not be in its lowest form. ", "In tests on other adsorbates, a slab of six layers bound them less strongly than this one, by a mean 0.09 eV in r²SCAN+rVV10 (1 to 11%)."], "doubts": ["Some of these results are doubtful; see the notes after them."], "reacting_bonds": {"mechanism_searched": "The molecule's Cl goes to Ti. Its H goes to NH₂, which leaves as NH₃.", "site_and_mechanism": "over two atoms that aren't bonded", "bonds_to_form": ["Ti79–Cl109", "N92–H110"], "bonds_to_break": ["Cl109–H110"], "bonds_free_to_break_or_stay": ["N92–Ti80", "N92–Ti84"]}, "outcome": "No barrier was found along this path. DFT followed it downhill to the reacted state. It starts 0.15 eV below the reactants apart, with the gas's nearest atom 2.7 Å from one of the surface's. That took a rough scan of the bonds' lengths out of a shallow minimum, which rose by no more than 0.01 eV. The gas can also stay whole, as the adsorbed complex, and the barrier from that is unknown. The step's largest rise is from the path's end to the products apart.", "values": [{"quantity": "barrier from the path's start to its end", "definition": "No saddle was found, in r²SCAN+rVV10. The other methods didn't test that.", "eV": {"r²SCAN+rVV10": 0.0}}, {"quantity": "largest rise", "definition": "Each method's own largest rise from one state to a later one, between the reactants and the products, among the states that it calculated. In r²SCAN+rVV10 it's from the path's end to the products apart. In r²SCAN+rVV10 its surface after the step lies 0.27 eV above the lowest product found, so a better way to the gas may need up to that much less.", "eV": {"r²SCAN+rVV10": 1.47, "rev-vdW-DF2": 1.31, "RPBE": 0.8}, "agreement": "The slab's 2 methods with dispersion span 0.16 eV, or 11% of r²SCAN+rVV10's value.", "zero_point_term_to_add_eV": {"r²SCAN+rVV10": -0.13}}, {"quantity": "adsorption energy", "definition": "The energy of the adsorbed complex less that of the reactants apart. It's negative where the gas binds, before it reacts. Only places near the reacting sites were searched.", "eV": {"rev-vdW-DF2": -0.8, "RPBE": -0.23}, "zero_point_term_to_add_eV": {"r²SCAN+rVV10": -0.03}}, {"quantity": "reaction energy"}, {"quantity": "reaction energy to the lowest product found"}, {"quantity": "reaction energy before anything leaves"}, {"quantity": "desorption energy of what leaves", "definition": "The energy of the products apart less that of the path's end. It includes the surface's relaxation afterwards, and no barrier to it was searched for. In r²SCAN+rVV10 its surface after the step lies 0.27 eV above the lowest product found, so a better way to the gas may need up to that much less.", "eV": {"r²SCAN+rVV10": 1.47, "rev-vdW-DF2": 1.31, "RPBE": 0.8}, "agreement": "The slab's 2 methods with dispersion agree on the sign, and span 0.16 eV, or 11% of r²SCAN+rVV10's value. RPBE, without dispersion, has the same sign as r²SCAN+rVV10.", "zero_point_term_to_add_eV": {"r²SCAN+rVV10": -0.13}}, {"quantity": "reaction energy, from a lower form of the surface"}], "notes": ["rev-vdW-DF2's values are less sure, since the program warned of the adsorbed complex (density in vacuum).", "RPBE's values are less sure, since the program warned of the path's end and the adsorbed complex (density in vacuum)."], "states": {"about": "All of these are r²SCAN+rVV10's, unless a key names another method. An atom's number is its place in the cell, and a bonded neighbour is any atom within about 1.3 times the sum of the covalent radii, which at a saddle can be a mere contact. Energies count from the surface before the step, with any arriving gas far away. Stiff vibrations are the harmonic ones above 1300 cm⁻¹, of the atoms around the reacting bonds alone. Where a molecule has no bound empty level, its LUMO is a state of its box. A d band's centre is taken from 10 eV below the Fermi level to 5 eV above. The dipole is the whole cell's, and is positive where its positive end is on top.", "in_order": [{"state": "the surface before the step", "is": "a minimum", "lengths_Å": {"N92–Ti80": 2.12, "N92–Ti84": 2.16}, "stiff_vibrations_per_cm": [1543, 3389, 3474], "bonded_neighbours_Å": {"Ti79": "N101 1.97, N66 2.00, N102 2.09, N104 2.09", "Ti80": "N94 2.02, N67 2.08, N102 2.12, N92 2.12, N93 2.16", "Ti84": "N97 2.03, N71 2.09, N96 2.13, N93 2.15, N92 2.16", "N92": "H106 1.02, H108 1.02, Ti80 2.12, Ti84 2.16"}, "bader_charges_e": {"Ti79": 1.7, "Ti80": 1.8, "Ti84": 1.8, "N92": -1.36}, "work_function_eV": 4.18, "d_band_centres_from_the_fermi_level_eV": {"Ti79": 0.63, "Ti80": 0.74, "Ti84": 0.7}, "dipole_e_Å": -1.05}, {"state": "the arriving gas", "is": "a molecule of HCl", "lengths_Å": {"Cl109–H110": 1.28}, "stiff_vibrations_per_cm": [2972], "bonded_neighbours_Å": {"Cl109": "H110 1.28", "H110": "Cl109 1.28"}, "bader_charges_e": {"Cl109": -0.29, "H110": 0.29}, "homo_lumo_gap_eV": {"r²SCAN+rVV10": 7.77}}, {"state": "the adsorbed complex", "is": "a minimum off the path, the lowest that was found with the gas whole, which may lie at another site", "lengths_Å": {"Cl109–H110": 1.47, "Cl109–Ti86": 2.63, "H110–Cl105": 1.65}, "stiff_vibrations_per_cm": [1527, 3508, 3605], "bonded_neighbours_Å": {"Ti86": "N73 2.07, N99 2.08, N95 2.12, N93 2.14, N94 2.17, Cl109 2.63", "Cl105": "H110 1.65, Ti82 2.53", "Cl109": "H110 1.47, Ti86 2.63", "H110": "Cl109 1.47, Cl105 1.65"}, "bader_charges_e": {"Ti86": 1.87, "Cl105": -0.63, "Cl109": -0.56, "H110": 0.41, "sum over the atoms from the gas": -0.15}, "work_function_eV": 3.85, "dipole_e_Å": -0.84, "other_bonds_since_the_reactants": "Ti79–Cl107, Ti80–Cl107, Ti84–Cl107, Ti86–Cl109 and Cl105–H110 formed"}, {"state": "the path's start", "is": "no minimum, but the point from which DFT's free relaxation began, as the potential's search placed it", "energy_eV": -0.15, "lengths_Å": {"Ti79–Cl109": 4.35, "N92–H110": 3.07, "Cl109–H110": 1.28, "N92–Ti80": 2.13, "N92–Ti84": 2.17}}, {"state": "the path's end", "is": "a minimum", "energy_eV": -2.57, "lengths_Å": {"Ti79–Cl109": 2.36, "N92–H110": 1.02, "Cl109–H110": 2.39, "N92–Ti80": 2.23, "N92–Ti84": 4.07}, "stiff_vibrations_per_cm": [1643, 1648, 3343, 3444, 3548], "bonded_neighbours_Å": {"Ti79": "N101 1.96, N104 2.11, N102 2.12, N66 2.22, Cl109 2.36", "Ti80": "N94 1.94, N93 2.10, N102 2.11, N67 2.13, N92 2.23", "Ti84": "N97 2.00, N71 2.06, N93 2.13, N96 2.13, Cl107 2.49", "N92": "H106 1.01, H108 1.02, H110 1.02, Ti80 2.23", "Cl109": "Ti79 2.36", "H110": "N92 1.02"}, "bader_charges_e": {"Ti79": 1.82, "Ti80": 1.81, "Ti84": 1.76, "N92": -1.18, "Cl109": -0.69, "H110": 0.44}, "work_function_eV": 4.16, "dipole_e_Å": -1.05, "other_bonds_since_the_reactants": "Ti84–Cl107 formed"}, {"state": "the surface after the step", "is": "a minimum", "lengths_Å": {"Ti79–Cl109": 2.34}, "bonded_neighbours_Å": {"Ti79": "N101 1.97, N104 2.11, N102 2.11, N66 2.28, Cl109 2.34, Cl107 2.95", "Ti80": "N94 1.99, N67 2.02, N102 2.11, N93 2.11, Cl107 2.73", "Ti84": "N97 2.00, N71 2.03, N96 2.12, N93 2.12, Cl107 2.50", "Cl109": "Ti79 2.34"}, "bader_charges_e": {"Ti79": 1.85, "Ti80": 1.76, "Ti84": 1.76, "Cl109": -0.67}, "work_function_eV": 4.5, "dipole_e_Å": -1.26, "other_bonds_since_the_reactants": "Ti79–Cl107, Ti80–Cl107 and Ti84–Cl107 formed"}, {"state": "the leaving gas", "is": "a molecule of NH₃", "lengths_Å": {"N92–H110": 1.01}, "stiff_vibrations_per_cm": [1669, 1669, 3474, 3591, 3592], "bonded_neighbours_Å": {"N92": "H106 1.01, H110 1.01, H108 1.01", "H110": "N92 1.01"}, "bader_charges_e": {"N92": -1.05, "H110": 0.35}, "homo_lumo_gap_eV": {"r²SCAN+rVV10": 6.23}}]}, "structures": {"about": "Positions in Å of the reacting groups and the atoms that hold them, with the vacuum along +z. The minima and saddles are r²SCAN+rVV10's. The slab is periodic in its plane, so two bonded atoms may be printed a cell apart.", "the path's start": "N66 9.11 8.27 10.26; N67 10.78 10.76 10.26; N71 13.25 9.11 10.27; Ti79 8.96 8.24 12.25; Ti80 10.80 10.82 12.34; Ti84 13.31 9.17 12.35; N92 11.80 9.66 13.83; N93 12.91 11.28 12.28; N94 10.38 12.79 12.30; N96 13.65 7.07 12.37; N97 15.31 9.54 12.38; N101 7.03 7.86 12.37; N102 8.74 10.31 12.41; N104 9.52 6.22 12.36; H106 11.42 8.89 14.37; Cl107 11.57 6.69 14.78; H108 12.24 10.32 14.47; Cl109 9.12 9.36 16.46; H110 10.18 10.08 16.40", "the path's end": "N66 9.12 8.29 10.29; N67 10.77 10.77 10.26; N71 13.25 9.11 10.27; Ti79 8.92 8.25 12.49; Ti80 10.73 10.94 12.39; Ti84 13.36 9.11 12.32; N92 10.62 11.06 14.61; N93 12.82 11.17 12.41; N94 10.35 12.84 12.29; N96 13.72 7.01 12.30; N97 15.32 9.52 12.37; N101 7.01 7.86 12.30; N102 8.70 10.36 12.36; N104 9.54 6.24 12.38; H106 11.50 10.86 15.06; Cl107 11.95 8.26 14.18; H108 10.32 11.99 14.90; Cl109 8.66 8.36 14.84; H110 9.95 10.36 14.96"}, "notes_on_the_results": {"doubts": ["The program warned of the electronic state or energy of the path's start (density in vacuum).", "The program warned of the electronic state or energy of the adsorbed complex (density in vacuum)."]}, "run_times": ["search for the lowest product with the learned potential PET-MAD and D3(BJ), 3 runs (106 to 110 atoms): 134 to 267 s each on 16 vCPUs (AMD EPYC, Intel Xeon).", "r²SCAN+rVV10 relaxation, with the learned potential PET-MAD choosing the steps, 20 runs (104 to 110 atoms): 102 to 572 s each on 16 vCPUs (AMD EPYC, AMD EPYC 9755, Intel Xeon, Intel Xeon 6975P-C).", "r²SCAN+rVV10 single point, with a search for lower electronic states, 22 runs (104 to 110 atoms): 499 to 2,196 s each on 16 vCPUs (AMD EPYC, AMD EPYC 9755, Intel Xeon, Intel Xeon 6975P-C).", "r²SCAN+rVV10 relaxation of a molecule in the DFT code, with the learned potential PET-MAD choosing the steps, 3 runs (2 to 4 atoms): 11 to 269 s each on 8 vCPUs (AMD EPYC, Intel Xeon).", "r²SCAN+rVV10 single point of a molecule in the DFT code, with a search for lower electronic states, 3 runs (2 to 4 atoms): 14 to 45 s each on 8 vCPUs (AMD EPYC, Intel Xeon).", "relaxations with the learned potential PET-MAD and D3(BJ), 2 runs (106 to 108 atoms): 122 to 178 s each on 8 vCPUs (AMD EPYC).", "search for the step's paths with the learned potential PET-MAD and D3(BJ) (110 atoms): 1,889 s on 16 vCPUs (Intel Xeon).", "starts for a second search with the learned potential PET-MAD and D3(BJ) (110 atoms): 274 s on 8 vCPUs (AMD EPYC).", "searches for saddles and their ends with a learned potential, and not DFT (110 atoms): 67 s on one shared H100.", "single points on a second search's paths with the learned potential PET-MAD and D3(BJ) (110 atoms): 109 s on 4 vCPUs (Intel Xeon).", "r²SCAN+rVV10 search for saddles and their ends in the DFT code, with the learned potential PET-MAD choosing the steps (110 atoms): 2,671 s on 16 vCPUs (Intel Xeon).", "first guesses at the step's saddles with the learned potential PET-MAD and D3(BJ) (110 atoms): 181 s on 16 vCPUs (Intel Xeon).", "relaxations with a learned potential, and not DFT (106 atoms): 17 s on one shared H100.", "checks of the proposed structures with the learned potential PET-MAD and D3(BJ) (110 atoms): 35 s on 8 vCPUs (AMD EPYC).", "rev-vdW-DF2 single point, with a search for lower electronic states, 3 runs (106 to 108 atoms): 652 to 1,130 s each on 16 vCPUs (AMD EPYC 9755, Intel Xeon).", "RPBE single point, with a search for lower electronic states, 3 runs (106 to 108 atoms): 329 to 624 s each on 16 vCPUs (AMD EPYC, AMD EPYC 9755, Intel Xeon).", "rev-vdW-DF2 single point of a molecule in the DFT code, with a search for lower electronic states, 2 runs (2 to 4 atoms): 8 to 12 s each on 8 vCPUs (AMD EPYC).", "RPBE single point of a molecule in the DFT code, with a search for lower electronic states, 2 runs (2 to 4 atoms): 5 to 9 s each on 8 vCPUs (AMD EPYC).", "rev-vdW-DF2 single points on 3 structures in the DFT code, with a search for lower electronic states (110 atoms): 1,112 s on 16 vCPUs (Intel Xeon).", "RPBE single points on 3 structures in the DFT code, with a search for lower electronic states (110 atoms): 1,388 s on 16 vCPUs (Intel Xeon).", "r²SCAN+rVV10 force constants by finite differences in the DFT code, 4 runs (106 to 110 atoms): 2,079 to 8,049 s each on 16 vCPUs (AMD EPYC, Intel Xeon).", "r²SCAN+rVV10 force constants by finite differences in the DFT code, 2 runs (2 to 4 atoms): 21 to 50 s each on 8 vCPUs (AMD EPYC)."]}